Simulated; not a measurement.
{"material": "amorphous Si₅₅B₃₆Al₉ oxide", "family": "silicate glasses and oxynitrides", "design": {"base": "Si", "second": "B", "second_percent": 36, "third": "Al", "third_percent": 9, "fourth": null, "fourth_percent": 0, "nitrogen": 0}, "nominal_atomic_percent": {"Al": 3.24, "B": 12.97, "O": 63.96, "Si": 19.82}, "method": "One cell of this glass, which learned potentials quenched from the melt and DFT then relaxed. One cell's values scatter about the glass's. Springs kept the hot anions from pairing. So fast a quench leaves more disorder than a real glass has, and the composition may really crystallise or unmix. VASP then calculated the cells in r²SCAN+rVV10 at one k-point, without spin. A cell counts as relaxed if no force is over 0.15 eV/Å. A learned potential proposes how the ions follow a strain or a field, and directions in which it slides are pinned. That can leave one cell's modulus a fifth too high. The moduli are Voigt's averages, an upper bound. Neighbours are counted within 1.32 times the cation's usual distance to its three nearest anions, and their means are over the cations. The mean bond length averages each kind of bond's median. The formation energy is from the elements' crystals and molecules, whose runs had their own cutoff and k-meshes, with no correction. The electrons' responses are plain r²SCAN's. The spectrum is of independent electrons on a finer mesh, with the empty bands raised by HSE06's shift. Tauc's line is fitted where α is 30,000 to 200,000 per cm, and no gap is given where it ends well below the cells' lowest transitions. The index is at 633 nm, from ε∞ in a finite field, with that spectrum's dispersion.", "check_against_measurements": {"summary": "Against measurements on dense films and bulk glasses of oxides and oxynitrides, this method's mean error, and its root-mean-square error in a change, were: density 1% low and 5% (45 cases); Young's modulus 18% low and 21% (29 cases); index 1% high and 3% (34 cases); dielectric constant κ 3% low and 37% (76 cases); Tauc gap 13% low and 23% (31 cases, and 1 with no value). Over amorphous materials of all sorts, they were 1% high and 2% for 50 bond lengths, and 1% high and 13% for 53 coordination numbers. No formation energy or thermal conductivity was compared.", "properties": {"density": {"bar": "met", "least_change_taken_as_resolved": "12%"}, "Young's modulus": {"bar": "missed, with an error in a change of 21% (23% among films), against a bar of 11% and 64% for predicting no change", "least_change_taken_as_resolved": "26%"}, "refractive index": {"bar": "missed, with an error in a change of 4.1% among films, against a bar of 3.5% and 19% for predicting no change", "least_change_taken_as_resolved": "7%"}, "dielectric constant κ": {"bar": "missed, with an error in a change of 37% (45% among films), against a bar of 15% and 90% for predicting no change", "least_change_taken_as_resolved": "57%"}, "Tauc gap": {"bar": "missed, with an error in a change of 23%, against a bar of 9% and 39% for predicting no change", "least_change_taken_as_resolved": "26%"}, "mean bond length": {"bar": "missed, with an error in a change of 2.7% among films, against a bar of 2% and 22% for predicting no change", "least_change_taken_as_resolved": "4%"}, "mean coordination number": {"bar": "missed, with an error in a change of 13% (15% among films), against a bar of 10% and 69% for predicting no change", "least_change_taken_as_resolved": "17%"}}}, "atoms_in_the_cell": {"Al": 3, "B": 13, "O": 64, "Si": 20}, "density_g_per_cm3": 2.15, "youngs_modulus_gpa": 58.2, "mean_coordination": 3.583, "mean_bond_length_angstrom": 1.556, "formation_energy_ev_per_atom": -2.819, "static_dielectric_constant": 3.845, "refractive_index": 1.477, "tauc_gap_ev": 7.782, "bulk_modulus_gpa": 33.088, "shear_modulus_gpa": 24.112, "electronic_dielectric_constant": 2.157, "hse06_gap_between_levels_at_gamma_ev": 6.735, "failures": [], "structure_from_the_learned_potential": {"cubic_cell_side_angstrom": 11.182, "positions_angstrom": {"Al": [[4.716, 7.541, 4.313], [10.815, 10.654, 0.794], [2.936, 1.516, 7.63]], "B": [[11.015, 8.156, 6.134], [6.648, 1.39, 5.896], [2.896, 9.905, 4.096], [9.556, 7.647, 8.034], [10.724, 4.325, 4.796], [5.698, 1.621, 7.939], [2.166, 10.694, 9.353], [2.264, 6.005, 8.501], [3.69, 7.626, 0.562], [5.764, 2.654, 3.891], [2.655, 6.556, 2.614], [0.995, 2.82, 6.073], [10.015, 3.797, 1.801]], "O": [[1.724, 3.303, 0.04], [5.315, 9.958, 9.976], [10.477, 7.289, 2.375], [4.19, 2.472, 0.297], [9.172, 6.704, 0.139], [5.546, 5.153, 1.316], [10.068, 7.405, 6.785], [6.219, 2.443, 5.146], [2.763, 6.925, 1.326], [7.387, 10.158, 8.424], [4.799, 7.042, 5.927], [6.913, 0.167, 5.357], [4.586, 1.148, 7.337], [3.209, 4.095, 2.088], [0.058, 1.792, 6.028], [9.859, 3.31, 4.44], [4.598, 6.996, 10.941], [3.065, 2.655, 9.111], [0.209, 0.37, 10.582], [1.71, 9.391, 9.369], [1.736, 4.851, 9.023], [2.45, 1.596, 2.023], [0.93, 10.57, 1.971], [8.859, 6.661, 8.68], [6.864, 1.643, 7.235], [9.119, 10.245, 6.473], [5.378, 3.959, 3.658], [1.983, 0.231, 8.231], [0.322, 2.545, 9.089], [4.822, 0.039, 1.068], [2.422, 11.081, 4.028], [7.333, 8.264, 10.191], [5.636, 8.036, 8.197], [6.024, 8.176, 3.46], [0.674, 9.004, 6.819], [1.598, 6.5, 3.405], [9.667, 8.897, 8.61], [3.583, 6.176, 8.133], [3.404, 8.772, 4.157], [3.968, 6.204, 3.252], [0.363, 1.529, 3.497], [3.216, 8.638, 7.337], [9.543, 0.499, 1.437], [11.065, 4.413, 1.916], [10.21, 9.09, 0.486], [9.257, 0.718, 4.48], [7.131, 1.403, 0.818], [1.378, 7.031, 8.371], [0.668, 4.062, 5.54], [5.624, 1.691, 2.94], [5.668, 2.139, 9.228], [8.084, 8.251, 1.882], [2.221, 2.624, 6.547], [6.819, 10.523, 2.473], [4.712, 4.511, 10.038], [8.915, 3.108, 1.656], [9.305, 2.068, 10.495], [6.937, 5.738, 10.313], [10.454, 5.587, 4.402], [3.632, 8.968, 0.63], [0.045, 8.039, 4.793], [8.274, 9.383, 4.232], [3.01, 11.116, 10.37], [9.729, 0.434, 8.554]], "Si": [[0.013, 6.829, 3.708], [8.731, 1.692, 0.786], [8.985, 10.274, 8.076], [1.458, 0.61, 2.8], [4.495, 2.925, 9.967], [6.405, 9.096, 9.17], [4.339, 7.457, 7.399], [6.122, 0.621, 1.818], [5.47, 5.615, 10.936], [4.209, 10.308, 11.086], [8.111, 6.843, 10.12], [10.507, 1.334, 9.663], [1.602, 3.376, 9.614], [7.274, 9.061, 2.992], [10.421, 1.79, 4.628], [9.52, 7.876, 1.22], [4.591, 4.783, 2.548], [2.837, 2.846, 1.121], [8.386, 10.702, 5.131], [1.715, 8.58, 7.973]]}}, "structure_relaxed_by_dft": {"cubic_cell_side_angstrom": 11.176, "positions_angstrom": {"Al": [[4.712, 7.533, 4.305], [10.818, 10.648, 0.786], [2.938, 1.518, 7.631]], "B": [[11.015, 8.162, 6.118], [6.653, 1.382, 5.901], [2.883, 9.882, 4.083], [9.549, 7.648, 8.018], [10.712, 4.33, 4.789], [5.704, 1.608, 7.948], [2.143, 10.7, 9.36], [2.272, 6.009, 8.492], [3.672, 7.623, 0.552], [5.776, 2.65, 3.892], [2.652, 6.544, 2.612], [0.991, 2.83, 6.081], [10.019, 3.782, 1.817]], "O": [[1.726, 3.308, 0.039], [5.304, 9.967, 9.977], [10.488, 7.287, 2.352], [4.191, 2.469, 0.31], [9.169, 6.696, 0.125], [5.535, 5.157, 1.306], [10.067, 7.41, 6.77], [6.232, 2.438, 5.149], [2.758, 6.918, 1.326], [7.389, 10.16, 8.433], [4.798, 7.055, 5.923], [6.905, 0.148, 5.369], [4.587, 1.147, 7.341], [3.207, 4.095, 2.096], [0.051, 1.797, 6.036], [9.856, 3.304, 4.424], [4.566, 6.985, 10.91], [3.063, 2.642, 9.115], [0.22, 0.382, 10.576], [1.686, 9.393, 9.372], [1.751, 4.851, 9.015], [2.44, 1.598, 2.025], [0.936, 10.555, 1.962], [8.836, 6.67, 8.663], [6.872, 1.628, 7.245], [9.116, 10.233, 6.47], [5.396, 3.957, 3.646], [1.974, 0.241, 8.231], [0.322, 2.554, 9.081], [4.81, 0.042, 1.08], [2.422, 11.063, 4.019], [7.323, 8.266, 10.202], [5.644, 8.042, 8.2], [6.019, 8.168, 3.449], [0.687, 9.007, 6.802], [1.598, 6.478, 3.405], [9.669, 8.896, 8.602], [3.595, 6.182, 8.13], [3.391, 8.75, 4.14], [3.97, 6.202, 3.248], [0.359, 1.505, 3.507], [3.225, 8.651, 7.356], [9.555, 0.506, 1.433], [11.08, 4.381, 1.927], [10.197, 9.094, 0.464], [9.241, 0.717, 4.488], [7.13, 1.395, 0.82], [1.382, 7.034, 8.36], [0.655, 4.072, 5.549], [5.624, 1.684, 2.945], [5.668, 2.121, 9.242], [8.086, 8.237, 1.874], [2.219, 2.632, 6.558], [6.823, 10.511, 2.465], [4.695, 4.501, 10.029], [8.913, 3.104, 1.664], [9.303, 2.072, 10.493], [6.92, 5.738, 10.297], [10.443, 5.588, 4.382], [3.628, 8.966, 0.635], [0.044, 8.047, 4.772], [8.274, 9.369, 4.224], [2.994, 11.119, 10.378], [9.728, 0.437, 8.555]], "Si": [[0.015, 6.829, 3.695], [8.727, 1.694, 0.789], [8.984, 10.273, 8.073], [1.458, 0.602, 2.798], [4.492, 2.912, 9.971], [6.399, 9.105, 9.178], [4.349, 7.466, 7.4], [6.116, 0.618, 1.822], [5.45, 5.615, 10.917], [4.194, 10.311, 11.09], [8.097, 6.841, 10.109], [10.507, 1.343, 9.655], [1.605, 3.381, 9.607], [7.273, 9.046, 2.983], [10.411, 1.782, 4.633], [9.521, 7.871, 1.203], [4.594, 4.781, 2.548], [2.832, 2.848, 1.126], [8.378, 10.685, 5.129], [1.714, 8.585, 7.972]]}}, "run_times": ["melt and quench on the learned potential PET-MAD-S 1.6 (with VASP's single points, to correct its pressure), 6 runs (97 to 100 atoms): 3,544 to 7,635 s each on 4 vCPUs (AMD EPYC, Intel Xeon).", "r²SCAN+rVV10 relaxation in VASP, 6 runs (97 to 100 atoms): 315 to 943 s each on 16 vCPUs (AMD EPYC).", "r²SCAN response to a field in VASP, 4 runs (97 to 100 atoms): 749 to 1,608 s each on 16 vCPUs (AMD EPYC, Intel Xeon).", "r²SCAN response to a field in VASP (again, by damped steps, as the Born charges had missed their sum rule), 3 runs (100 atoms): 1,914 to 2,230 s each on 16 vCPUs (AMD EPYC).", "r²SCAN+rVV10 force constants in VASP, 4 runs (97 to 100 atoms): 461 to 818 s each on 16 vCPUs (AMD EPYC, Intel Xeon).", "r²SCAN+rVV10 elastic constants in VASP, 5 runs (97 to 100 atoms): 682 to 1,309 s each on 16 vCPUs (AMD EPYC, Intel Xeon).", "HSE06 levels in VASP, 4 runs (97 to 100 atoms): 123 to 192 s each on 16 vCPUs (AMD EPYC, Intel Xeon).", "r²SCAN optical spectrum in VASP, 4 runs (97 to 100 atoms): 514 to 651 s each on 16 vCPUs (AMD EPYC).", "r²SCAN+rVV10 elastic constants in VASP, with no result: 923 s on 16 vCPUs (AMD EPYC)."]}